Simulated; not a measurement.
{"series": "MoHCp(CO)3* → MoH(cyclo[CCHCHCHCH])(CO)3* + H* (Cp is cyclopentadienyl, C5H5) on Mo(110)", "what_changes": "the layer that covers the face", "about": "These values are gathered from the members' own records, and the series may have further members that aren't given here. A pair of members is compared in the methods that have both. The methods disagree on it if two put it in opposite orders, each by more than any stated margin, and it's otherwise too close to tell if one is within that margin. Signs are counted likewise. A percentage is null where the mean size is within the margin. Agreement between methods doesn't show that they're right.", "quantities": [{"quantity": "the top above the free molecule, in eV", "methods_and_checks": ["Plane-wave PAW DFT. rev-vdW-DF2 made the structures and vibrations, from starts that learned potentials proposed, and r²SCAN+rVV10, optB88-vdW and RPBE are single points on those structures. optB88-vdW is close kin to rev-vdW-DF2, so their agreement shows little. RPBE has no dispersion, so it binds large fragments too weakly, to the slab and to each other. A star marks what is adsorbed. Energies are electronic, with no zero-point energy unless they say so. PET-MAD ran with D3 dispersion. A covered cell keeps its whole layer, and no barrier to getting through that is counted. Against 15 barriers of small molecules on Ru, Rh, Ir and NiAl, derived from measurements (three are those of functionals that match molecular beams, one of them RPBE), the mean absolute error was 0.41 eV (46% of the mean size) in rev-vdW-DF2, 0.50 (55%) in r²SCAN+rVV10, 0.35 (39%) in optB88-vdW and 0.16 (18%) in RPBE. On average rev-vdW-DF2 put the 7 from the gas 0.56 eV (77%) too low, the 5 splittings on the surface 0.29 eV (31%) too low and the 3 recombinations 0.28 eV (22%) too high. In rev-vdW-DF2, 29 differences between them of over 0.2 eV (0.87 on average) were 58% off, and 86% had the right sign. So rev-vdW-DF2 missed our pass mark (0.2 eV and 25%, with differences under 50% off and 85% right in sign). RPBE met it. Trends between faces are barely tested. No measured case had a halogen, a precursor or a large ligand, or was on Mo or a silicide. That check is of clean faces. Among spectators only two values were checked, water's binding among O on Ru and CO's barrier to burning among O on Rh (with 0.44 of a layer, against the measured 0.5), and the mean absolute error was 0.18 eV (20% of the mean size) in rev-vdW-DF2, 0.33 (37%) in r²SCAN+rVV10, 0.18 (21%) in optB88-vdW and 0.27 (30%) in RPBE. These are too few for a pass."], "members": [{"member": "none", "rev-vdW-DF2": -3.75, "r²SCAN+rVV10": -4.16, "optB88-vdW": -3.42, "RPBE": -0.86}, {"member": "(Cp)*, 3 in the cell, or 1.7 a nm² (Cp is cyclopentadienyl, C5H5)", "note": "Its own record lists doubts.", "rev-vdW-DF2": -3.8, "r²SCAN+rVV10": -4.29, "optB88-vdW": -3.61, "RPBE": -0.74}, {"member": "CO*, 16 in the cell, or 9.1 a nm²", "note": "Its own record lists doubts.", "r²SCAN+rVV10": -1.58, "optB88-vdW": -1.01, "RPBE": 2.61}, {"member": "NH*, 16 in the cell, or 9.1 a nm²", "note": "Its own record lists doubts. ", "rev-vdW-DF2": -1.88, "r²SCAN+rVV10": -2.24, "optB88-vdW": -1.58, "RPBE": 1.3}, {"member": "H*, 20 in the cell, or 11.4 a nm²", "note": "Its own record lists doubts.", "r²SCAN+rVV10": -3.09, "optB88-vdW": -2.37, "RPBE": 0.08}, {"member": "O*, 20 in the cell, or 11.4 a nm²", "note": "Its own record lists doubts. ", "rev-vdW-DF2": -0.54, "r²SCAN+rVV10": -0.89, "optB88-vdW": -0.4, "RPBE": 2.18}]}]}